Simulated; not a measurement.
{"formula": "ScNiZn11", "space_group": "C2/m", "property": "plasma frequency and Fermi velocity", "method": {"name": "r²SCAN", "program": "The DFT code and BoltzTraP2 26.3.1", "known_error": "In our tests on 28 metals, its plasma frequencies missed the measured ones by 13% in the median and were mostly too high, most of all in the magnets Fe and FeSn, at 1.7 and 2.6 times the measured."}, "notes": ["BoltzTraP2 interpolated the bands from 7251 irreducible k-points. The sums over the Fermi surface are at 300 K, without spin–orbit coupling. The plasma frequency is Drude's, unscreened. All electrons are taken to have one mean free path λ, which isn't calculated. Correlations that make electrons heavier are left out."], "values": {"plasma_frequency_eV": 5.04, "rms_fermi_velocity_1e5_m_per_s": 5.99, "resistivity_times_mean_free_path_1e-16_ohm_m2": 12.5, "lowest_plasma_frequency_eV": 4.82, "highest_plasma_frequency_eV": 5.4, "resistivity_times_mean_free_path_along_best_axis_1e-16_ohm_m2": 11.5, "resistivity_times_mean_free_path_along_worst_axis_1e-16_ohm_m2": 13.3}, "structure": {"cell": {"a": 4.97, "b": 12.255, "c": 6.589, "beta": 112.15}, "sites": [["Sc", "2a", 0, 0, 0], ["Ni", "2c", 0, 0, 0.5], ["Zn", "2d", 0, 0.5, 0.5], ["Zn", "4e", 0.25, 0.25, 0], ["Zn", "8j", 0.1144, 0.3947, 0.2161], ["Zn", "8j", 0.163, 0.1709, 0.3552]], "relaxed_in": "r²SCAN", "starting_structure": "a calculated one from the Alexandria database"}, "ground_state": {"method": "r²SCAN", "program": "dft", "energy_above_hull_meV_per_atom": 10, "magnetic_order": "none"}, "notes_on_the_results": {"notes": ["The plasma frequency is 5.40 eV at 13° from a, 4.88 along b and 4.82 at 13° from the normal to the ab plane, with a root mean square of 5.04. On their own k-mesh, these sums have 0.39 states per eV and atom at the Fermi level.", "The resistivity times λ is 11.5 × 10⁻¹⁶ Ω m² at 17° from [10−1], 12.7 along b and 13.3 along [101], with a harmonic mean of 12.5."]}, "run_times": {"this_property": ["r²SCAN single point with band energies, 13 runs (13 atoms, 288 k-points): from 14 s (bands at 124 k-points) to 57 s (bands at 1,813 k-points) on 16 vCPUs (AMD EPYC), summing to 7.2 min.", "BoltzTraP2, band interpolation and Boltzmann transport, 4 runs (13 atoms, 7 bands): from 7 s (124 irreducible k-points) to 38 s (2,529 irreducible k-points) on 4 vCPUs (Intel Xeon), summing to 65 s.", "BoltzTraP2, band interpolation and Boltzmann transport (13 atoms, 7 bands, 7,251 irreducible k-points): 2.2 min on 32 vCPUs (AMD EPYC).", "Together these used 3.2 vCPU-hours."]}}